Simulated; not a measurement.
{"formula": "Zr3Zn3N", "space_group": "Fd-3m", "property": "phonon-limited electrical resistivity", "method": {"name": "Harmonic phonons and their coupling to the electrons by linear response in r²SCAN, without spin–orbit coupling, and then the Boltzmann equation, whose result our own script scales to the converged plasma energy", "program": "dft", "known_error": "In our tests it gave 0.35 to 1.6 times the measured resistivities of 37 compounds, and typically 0.85 times."}, "notes": ["The mesh of phonons stands for a supercell 12 Å wide. The electrons' smearing of 0.4 eV, with which the phonons were calculated, can hide a weak charge-density wave. For the sums over the Fermi surface, the phonons and their coupling were interpolated onto a much denser mesh."], "caution": "Some of these results are doubtful; see the notes after them.", "structure": {"origin_choice": 2, "cell": {"a": 12.081}, "sites": [["Zr", "48f", 0.4377, 0.125, 0.125], ["Zn", "16c", 0, 0, 0], ["Zn", "32e", 0.2051, 0.2051, 0.2051], ["N", "16d", 0.5, 0.5, 0.5]], "relaxed_in": "r²SCAN", "starting_structure": "a calculated one from the Materials Project"}, "values": {"resistivity_300K_microohm_cm": 120, "resistivity_rise_300K_percent_per_K": 0.38, "resistivity_77K_microohm_cm": 17, "resistivity_of_8nm_wire_along_best_of_three_axes_300K_microohm_cm": 160, "current_weighted_mean_free_path_300K_nm": 3.0, "drude_lifetime_300K_fs": 10, "electronic_thermal_conductivity_by_wiedemann_franz_300K_W_per_m_K": 5.9, "plasma_energy_eV": 1.9, "root_mean_square_fermi_speed_1e6_m_per_s": 0.23, "states_of_both_spins_at_fermi_level_per_eV_per_atom": 0.43, "electron_phonon_coupling_lambda": null, "transport_electron_phonon_coupling": 0.44, "phonon_energy_below_which_half_of_the_transport_coupling_lies_meV": 19, "phonon_energy_below_which_half_of_the_resistivity_at_77K_lies_meV": 17}, "ground_state": {"method": "r²SCAN", "program": "dft", "energy_above_hull_meV_per_atom": 0, "magnetic_order": "none"}, "notes_on_the_results": {"notes": ["The density of states is averaged over much less than 0.1 eV, and a mean over that range differs from it.", "In μΩ cm, the resistivity is 1207 times the transport coupling, λ_tr, over the square of the plasma energy in eV, times 0.93 for how fully 300 K excites the phonons, and times 0.95 for the rest: the current favours the states that scatter least, and the bands change within kT of the Fermi level. The rise with temperature and the value at 77 K are by Ziman's formula, which at 77 K lay 10 to 80% above the full Boltzmann equation in our tests.", "The mean free path is so short that a real crystal's resistivity would begin to saturate, below the value given. The wire is a square one along an edge of the cubic cell, whose walls scatter every electron diffusely. Wires in other directions may differ: in our two tests on cubic metals, they gave up to 7% more in NiAl, and about twice as much in ReO₃.", "The mean free path isn't scaled to the converged plasma energy, and its convergence with the mesh for the Fermi surface wasn't checked. With an eighth of the points on the mesh for the Fermi surface, the resistivity comes out 6% higher, and the wire's differs by 4%. That is usually mostly the coarser mesh's own error, and no error bar. The density of states on the mesh for the Fermi surface is 6% above the converged one, so λ is probably about as much too high. The figure that is given for the states at the Fermi level is the converged one, and not the mesh's. The phonons' own mesh wasn't refined. At q = (0.5, 0.5, 0.5) in the reciprocal axes of the cell that is given, where a distortion would double the primitive cell, the phonons are merely interpolated, so an instability there could be missed.", "λ comes out at 0.43, but isn't among the values, since it isn't shown to be converged with the meshes.", "The calculation of its superconductivity also tried meshes that this one didn't, and came to no settled result. Its Fermi surface has features that are too fine for the mesh."]}, "run_times": {"this_property": ["r²SCAN single point (28 atoms, 3×3×3 k-mesh): 9 s on 4 vCPUs (AMD EPYC).", "r²SCAN single point (28 atoms, 6×6×6 k-mesh): 10 s on 16 vCPUs (AMD EPYC).", "r²SCAN relaxation (28 atoms, 5×5×5 k-mesh, 2 steps): 11 s on 16 vCPUs (AMD EPYC).", "r²SCAN DFPT electron–phonon coupling with its ground state, Boltzmann resistivity and Eliashberg equations (28 atoms, 108 k-points, 4-point q-mesh, 2,048-point fine k- and q-mesh): 14 h on 60 vCPUs (Intel Xeon).", "Together these used 839 vCPU-hours."]}}